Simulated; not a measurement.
{"formula": "ScAu3", "space_group": "Pmmn", "property": "phonon-limited electrical resistivity", "method": {"name": "Harmonic phonons and their coupling to the electrons by linear response in PBEsol, with spin–orbit coupling, and then the Boltzmann equation, whose result our own script scales to the converged plasma energy", "program": "dft", "known_error": "In our tests on 16 heavy metals it gave 0.6 to 1.3 times the measured resistivities, and typically 0.85 times."}, "notes": ["The mesh of phonons stands for a supercell 11 Å wide. The electrons' smearing of 0.4 eV, with which the phonons were calculated, can hide a weak charge-density wave. For the sums over the Fermi surface, the phonons and their coupling were interpolated onto a much denser mesh.", "The resistivity that is given without an axis is the inverse of the conductivity's mean over directions, the mean free path is a mean too, and the plasma energy a root mean square.", "In our tests on 19 superconductors, which were without spin–orbit coupling, λ in PBEsol missed the value inferred from experiment by a factor of 1.4 on average.", "It's in PBEsol since we don't run r²SCAN's linear response with spin–orbit coupling."], "caution": "Some of these results are doubtful; see the notes after them.", "structure": {"origin_choice": 2, "cell": {"a": 4.861, "b": 5.894, "c": 5.01}, "sites": [["Sc", "2a", 0.25, 0.25, 0.1549], ["Au", "2b", 0.25, 0.75, 0.1563], ["Au", "4e", 0.25, 0.5022, 0.6618]], "relaxed_in": "r²SCAN", "starting_structure": "a calculated one from the Materials Cloud three-dimensional crystals database, as copied in the data set Massive Atomic Diversity"}, "values": {"resistivity_300K_microohm_cm": 18, "resistivity_by_axis_300K_microohm_cm": {"a": 14, "b": 19, "c": 24}, "resistivity_rise_300K_percent_per_K": 0.35, "resistivity_77K_microohm_cm": 3.5, "resistivity_of_8nm_wire_along_best_of_three_axes_300K_microohm_cm": 29, "current_weighted_mean_free_path_300K_nm": 11, "drude_lifetime_300K_fs": 15, "electronic_thermal_conductivity_by_wiedemann_franz_300K_W_per_m_K": 41, "plasma_energy_eV": 4.2, "plasma_energy_by_axis_eV": {"a": 4.9, "b": 4.2, "c": 3.5}, "root_mean_square_fermi_speed_1e6_m_per_s": 0.55, "states_of_both_spins_at_fermi_level_per_eV_per_atom": 0.39, "electron_phonon_coupling_lambda": 0.28, "transport_electron_phonon_coupling": 0.28, "phonon_energy_below_which_half_of_the_transport_coupling_lies_meV": 9.3, "phonon_energy_below_which_half_of_the_resistivity_at_77K_lies_meV": 8.8}, "ground_state": {"method": "r²SCAN", "program": "dft", "energy_above_hull_meV_per_atom": 10, "magnetic_order": "none"}, "notes_on_the_results": {"notes": ["The values aren't for the structure given, but for the one to which it relaxes again in PBEsol without spin–orbit coupling, where its volume is 2.9% smaller.", "In μΩ cm, the resistivity is 1207 times the transport coupling, λ_tr, over the square of the plasma energy in eV, times 0.98 for how fully 300 K excites the phonons, and times 0.99 for the rest: the current favours the states that scatter least, and the bands change within kT of the Fermi level. The rise with temperature and the value at 77 K are by Ziman's formula, which at 77 K lay 10 to 80% above the full Boltzmann equation in our tests.", "The wire is a square one along a, the best of three directions at right angles, whose walls scatter every electron diffusely. Wires in other directions may differ: in our two tests on cubic metals, they gave up to 7% more in NiAl, and about twice as much in ReO₃.", "The mean free path isn't scaled to the converged plasma energy, and its convergence with the mesh for the Fermi surface wasn't checked. With an eighth of the points on the mesh for the Fermi surface, the resistivity comes out 3% lower, and changes by up to 3% along single directions, and the wire's differs by 1%. The full mesh's density of states is within 3% of the converged one. The phonons' own mesh wasn't refined. At q = (0, 0.5, 0), q = (0, 0.5, 0.5), q = (0.5, 0.5, 0) and q = (0.5, 0.5, 0.5) in the reciprocal axes of the cell that is given, where a distortion would double the primitive cell, the phonons are merely interpolated, so an instability there could be missed.", "The remaining notes are on the crystal's structure and ground state.", "Learned potentials relaxed some other structures of this formula and put them higher, and DFT didn't calculate them, so one may still be lower."]}, "run_times": {"this_property": ["PBEsol single point, 2 runs (8 atoms): 8 s (72 k-points) and 19 s (588 k-points) on 4 vCPUs (Intel Xeon).", "PBEsol relaxation (8 atoms, 256 k-points, 6 steps): 31 s on 4 vCPUs (Intel Xeon).", "PBEsol+SOC DFPT electron–phonon coupling with its ground state, Boltzmann resistivity and Eliashberg equations (8 atoms, 216 k-points, 8-point q-mesh, 4,096-point fine k- and q-mesh): 4.1 h on 60 vCPUs (Intel Xeon).", "Together these used 248 vCPU-hours."]}}